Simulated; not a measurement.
{"formula": "Ag6MoF12", "space_group": "R-3", "property": "Bader charges", "method": {"name": "r²SCAN, with Bader's analysis of the density", "program": "our DFT code", "known_error": "In our tests on over 100 crystals, our DFT code's and VASP's mean charges of an element differed by 0.01 e in the median, and by about 0.3 e at most, in perchlorates, where our DFT code's match a calculation with all the electrons."}, "notes": ["Sites are numbered by element in the order of the structure's list, and are given only where an element's atoms differ by 0.05 e or more.", "A Bader charge is not an oxidation state: in a salt it's usually smaller, and in an alloy it also counts how the atoms share the space.", "Our own script averages the atoms' charges, and gives any maximum of the density on a bond between two like atoms of a non-metal or metalloid to those atoms.", "Electrons between the atoms, as in an electride, count as an atom's unless the density has a maximum there.", "The remaining notes are on the crystal's structure and ground state.", "Without a U, r²SCAN can turn an insulating oxide or halide with moments into a metal.", "r²SCAN can give a metal moments that are too large, or that the real one lacks, and can choose the wrong order."], "caution": "The crystal's structure or ground state is in some doubt; see the notes after the results.", "structure": {"cell": {"a": 10.235, "c": 9.829}, "sites": [["Ag", "18f", 0.0296, 0.242, 0.6408], ["Mo", "3a", 0, 0, 0], ["F", "18f", 0.0133, 0.2265, 0.3911], ["F", "18f", 0.0536, 0.1744, 0.8942]], "relaxed_in": "r²SCAN", "starting_structure": "a calculated one from the Alexandria database"}, "values": {"mean_charges_e": {"Ag": 0.88, "Mo": 2.88, "F": -0.68}, "charges_of_unlike_sites_e": {"F1": -0.72, "F2": -0.65}, "mean_basin_volumes_Å3": {"Ag": 19.7, "Mo": 9.2, "F": 14.2}}, "ground_state": {"method": "r²SCAN", "program": "our DFT code", "energy_above_hull_meV_per_atom": 61, "magnetic_order": "ferrimagnetic", "kind_of_order_is_decided_in_this_method": false}, "notes_on_the_results": {"notes": ["The remaining notes are on the crystal's structure and ground state.", "The magnetic order is undecided, since the lowest states are too close to rank with confidence."]}, "run_times": {"this_property": ["Our DFT code, r²SCAN single point with Bader charges (19 atoms, 8×8×8 k-mesh, spin-polarised): 5.0 min on 16 vCPUs (AMD EPYC)."]}}